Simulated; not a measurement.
{"formula": "MnPd4Cu3", "space_group": "P4/mmm", "property": "magnetic ground state among collinear orders", "method": {"name": "r²SCAN", "program": "dft", "known_error": "On metals of V to Ni other than oxides and halides in our tests, it told rightly whether a magnet has a net moment or is an antiferromagnet in 82 of 96, made strong magnets' net moments 14% too large on average, and gave moments to 13 of 22 that have no magnetic order. Its competing phases and elements may have used any of our builds. Put on one zero, their energies agreed within 0.13 meV per atom in nine of ten, but about one magnetic run in fifty ended in another state."}, "notes": ["The moments are spins alone, and a site's is that within a sphere whose radius is about 0.4 of its atom's shortest bond.", "Plain r²SCAN's moments in the antiferromagnetic metals that we tested were about right where the measured ones are large, but 1 to 2 μB too high where those are about 2 μB or less. Plain r²SCAN also gives moments, small or large, to many metals that have no magnetic order."], "caution": "Some of these results are doubtful; see the notes after them.", "structure": {"cell": {"a": 4.25, "c": 6.036}, "sites": [["Mn", "1a", 0, 0, 0], ["Pd", "4i", 0, 0.5, 0.2545], ["Cu", "1b", 0, 0, 0.5], ["Cu", "1c", 0.5, 0.5, 0], ["Cu", "1d", 0.5, 0.5, 0.5]], "relaxed_in": "r²SCAN", "starting_structure": "a calculated one from the Alexandria database"}, "values": {"magnetic_order": "antiferromagnetic", "kind_of_order_is_decided_in_this_method": true, "net_moment_μB_per_formula_unit": 0.0, "site_moments_μB": {"Mn": [4.12, -4.12], "Pd": [0.08, -0.08, 0.0]}, "list_of_orders": [{"order": "the ground state's order (spins opposed in half of the Mn–Mn pairs at 4.25 Å, all at 6.01 Å and none at 6.04 Å)", "energy_meV_per_magnetic_atom": -32}, {"order": "spins opposed in half of the Mn–Mn pairs at 4.25 Å, all at 6.01 Å and all at 6.04 Å", "energy_meV_per_magnetic_atom": -26}, {"order": "spins opposed in none of the Mn–Mn pairs at 4.25 Å, none at 6.01 Å and all at 6.04 Å", "energy_meV_per_magnetic_atom": -24}, {"order": "spins opposed in all of the Mn–Mn pairs at 4.25 Å, none at 6.01 Å and all at 6.04 Å", "energy_meV_per_magnetic_atom": -14.8}, {"order": "parallel spins", "energy_meV_per_magnetic_atom": 0}]}, "ground_state": {"method": "r²SCAN", "program": "dft", "energy_above_hull_meV_per_atom": 0}, "notes_on_the_results": {"notes": ["By their coarse meshes of k-points, the list's energies can be several meV off.", "Spins are opposed in half of the Mn–Mn pairs at 4.25 Å and in all at 6.01 Å. The spins form alternating (100) layers, 4.2 Å apart.", "This is the lowest state found from six collinear starts. The list's distances and energies, per Mn, are from rougher runs with fewer k-points, on the structure relaxed from parallel spins. With the full k-points, and relaxed only where that promised a gain, this state lies 32 meV per Mn below parallel spins. Relaxing this order promised next to no gain, so its structure is the one to which the parallel start relaxed. The list leaves out further states, from −0.3 up."]}}